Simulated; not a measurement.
{"formula": "MoSeS", "space_group": "P-6m2", "property": "Seebeck coefficient against doping and temperature", "of": {"carriers": "holes"}, "method": {"name": "Boltzmann equation at a constant relaxation time, on r²SCAN's bands with spin–orbit coupling and without rVV10", "program": "The DFT code and BoltzTraP2 26.3.1", "known_error": "In our tests on 18 doped crystals with gaps under 1 eV in r²SCAN, it missed 76 measured coefficients by 24 μV/K in the median, and nine in ten by under 100. Our checks add no k-points between the lines that a note describes, so a value can occasionally be off by several times what they show, above all where many bands cross near an edge, as in a supercell."}, "notes": ["Each mass is that of one parabolic band with as many holes and the same conductivity or Seebeck coefficient. Those are of the holes alone, and count the undoped crystal's own among them.", "The values without an axis are for grains of all orientations side by side.", "While one sign of carrier conducts, the coefficient depends on how the relaxation time changes with energy, and not on its length. The second set of values has scattering in proportion to the density of states, which in doped crystals missed measurements by more, nearly always falling short, and sometimes had the wrong sign.", "The highest power factor is sought among the dopings of 10¹⁷ to 10²¹ per cm³ that give the coefficient the carriers' own sign, and leave the Fermi level within 0.5 eV of the gap.", "Doping only moves the Fermi level in the static crystal's bands, which is crude at 10²¹ per cm³. Phonon drag and polarons are left out, and whether the crystal can be so doped or so heated isn't calculated."], "caution": "Some of these results are doubtful; see the notes after them.", "values": {"net_doping_per_cm3": [1e+18, 1e+19, 1e+20, 1e+21], "seebeck_coefficient_microvolt_per_K": {"300 K": [486, 293, 137, 42], "600 K": [530, 407, 224, 85], "900 K": [7, 357, 281, 124]}, "seebeck_coefficient_with_scattering_by_density_of_states_microvolt_per_K": {"300 K": [419, 225, 62, 2], "600 K": [463, 320, 141, 25], "900 K": [-36, 273, 194, 51]}, "seebeck_coefficient_by_axis_microvolt_per_K": {"a": {"300 K": [490, 297, 144, 44], "600 K": [518, 415, 231, 88], "900 K": [-45, 342, 288, 127]}, "c": {"300 K": [474, 280, 116, 25], "600 K": [573, 380, 195, 66], "900 K": [484, 431, 252, 105]}}, "conductivity_over_relaxation_time_1e18_per_ohm_m_s": {"300 K": [0.033, 0.33, 3.2, 24], "600 K": [0.033, 0.3, 2.9, 23], "900 K": [0.19, 0.32, 2.6, 21]}, "conductivity_over_relaxation_time_by_axis_1e18_per_ohm_m_s": {"a": {"300 K": [0.037, 0.37, 3.7, 31], "600 K": [0.039, 0.35, 3.5, 29], "900 K": [0.26, 0.4, 3.2, 27]}, "c": {"300 K": [0.026, 0.26, 2.3, 10], "600 K": [0.021, 0.2, 1.8, 10], "900 K": [0.058, 0.17, 1.4, 9.5]}}, "undoped_seebeck_coefficient_microvolt_per_K": {"300 K": -201, "600 K": -101, "900 K": -68}, "undoped_seebeck_coefficient_with_scattering_by_density_of_states_microvolt_per_K": {"300 K": 281, "600 K": -34, "900 K": -101}, "undoped_seebeck_coefficient_by_axis_microvolt_per_K": {"a": {"300 K": -383, "600 K": -186, "900 K": -119}, "c": {"300 K": 1234, "600 K": 706, "900 K": 481}}, "undoped_conductivity_over_relaxation_time_1e18_per_ohm_m_s": {"300 K": 1.1e-05, "600 K": 0.014, "900 K": 0.2}, "undoped_conductivity_over_relaxation_time_by_axis_1e18_per_ohm_m_s": {"a": {"300 K": 1.5e-05, "600 K": 0.02, "900 K": 0.27}, "c": {"300 K": 3.9e-06, "600 K": 0.0041, "900 K": 0.05}}, "undoped_carriers_of_each_sign_per_cm3": {"300 K": 150000000000000.0, "600 K": 2e+17, "900 K": 3.1e+18}, "fermi_level_below_the_valence_band_top_eV": {"300 K": [-0.08, -0.01, 0.08, 0.27], "600 K": [-0.22, -0.1, 0.03, 0.25], "900 K": [-0.3, -0.21, -0.03, 0.23]}, "conductivity_mass_in_electron_masses": {"300 K": [0.84, 0.85, 0.88, 1.2], "600 K": [0.93, 0.93, 0.96, 1.2], "900 K": [1.1, 1.1, 1.1, 1.3]}, "seebeck_mass_in_electron_masses": {"300 K": [0.94, 0.96, 1.2, 1.4], "600 K": [1.2, 1.2, 1.3, 1.5], "900 K": [null, 1.3, 1.4, 1.6]}, "highest_power_factor_over_relaxation_time_1e10_W_per_m_K2_s": {"300 K": 6.9, "600 K": 18, "900 K": 33}, "doping_at_that_power_factor_per_cm3": {"300 K": 2e+20, "600 K": 4e+20, "900 K": 9e+20}, "seebeck_coefficient_at_that_power_factor_microvolt_per_K": {"300 K": 102, "600 K": 138, "900 K": 132}, "gap_of_these_bands_eV": 0.64}, "structure": {"cell": {"a": 3.237, "c": 12.767}, "sites": [["Mo", "1a", 0, 0, 0], ["Mo", "1d", "1/3", "2/3", 0.5], ["Se", "2g", 0, 0, 0.3683], ["S", "2h", "1/3", "2/3", 0.1203]], "relaxed_in": "r²SCAN+rVV10", "starting_structure": "a calculated one from the Materials Project"}, "ground_state": {"method": "r²SCAN+rVV10", "program": "dft", "energy_above_hull_meV_per_atom": 13, "magnetic_order": "none"}, "notes_on_the_results": {"notes": ["The undoped crystal's own electrons and holes change the coefficient by 10 μV/K or more up to 10¹⁸ per cm³ at 600 K and up to 10¹⁹ at 900 K, and the second set's often at heavier doping and lower temperature too. Those values hang on the gap, and on giving electrons and holes the same relaxation time. r²SCAN usually makes a gap too narrow. HSE06 gives these bands a gap of 0.97 eV.", "The bands have a gap of 0.64 eV, against a gap of 0.65 eV without spin–orbit coupling.", "The sums count the calculated bands' states within 1.2 eV of the band edges, with BoltzTraP2's limit on the Fermi function's argument (fd._FD_XMAX) set to 60. For the second set, our script finds the mean squared velocity at each energy in bins of 0.005 meV, on up to eight randomly shifted k-meshes.", "BoltzTraP2 interpolated the bands from 560 k-points that symmetry leaves distinct, and misses further points near the edges by about 1 meV. The crystal's lattice planes lie up to 12.8 Å apart, so each k-point near a band edge was put on a line of 12 across the zone, at right angles to those planes. As a check, the sums were repeated with lines of half as many, and with a Fourier series that is smoother from one line to the next, each time with other random shifts. That changes the given tables of Seebeck coefficients and conductivities by 3% or less, with a coefficient's size taken as at least 86 μV/K and at most 500. A Seebeck mass is also null where the coefficient is under 10 μV/K in size.", "The undoped values hang on the gap, and the coefficient above all on the assumption that electrons and holes have the same relaxation time. At 300 K the two sets disagree even in its sign, so the bands alone don't settle it. At 300 K they hold only for a perfect crystal, since a real one's defects can outnumber so few carriers.", "The remaining notes are on the crystal's structure and ground state.", "The crystal's relaxation moved far from the starting structure.", "The crystal's relaxation began in space group Amm2 with 6 atoms in the primitive cell, and ended within 0.03 Å of the higher symmetry of space group P-6m2.", "At its size, the gap in r²SCAN+rVV10 is typically 20 to 40% too narrow, by our tests, and can be under half the real one."]}, "run_times": {"this_property": ["r²SCAN single point, 2 runs (6 atoms): 10 s (432 k-points) and 11 s (96 k-points) on 4 vCPUs.", "r²SCAN single point with band energies, 2 runs (6 atoms, 200 k-points): 11 s (bands at 12 k-points) and 35 s (bands at 231 k-points) on 4 vCPUs.", "r²SCAN+SOC single point with band energies, 3 runs (6 atoms, 225 k-points): from 14 s (bands at 86 k-points) to 21 s (bands at 117 k-points) on 16 vCPUs (AMD EPYC), summing to 50 s.", "r²SCAN+SOC single point with band energies, 2 runs (6 atoms, 225 k-points, bands at 175 k-points): 3.2 to 3.9 min each on 4 vCPUs (Intel Xeon).", "BoltzTraP2, band interpolation and Boltzmann transport, 3 runs (6 atoms, 12 bands): from 28 s (368 irreducible k-points) to 34 s (560 irreducible k-points) on 4 vCPUs (AMD EPYC), summing to 91 s.", "Together these used 53 vCPU-minutes."]}}